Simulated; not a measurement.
{"formula": "Yb4Ge3Si", "space_group": "Pmm2", "property": "orbital make-up of the electronic states", "method": {"name": "r²SCAN, with Löwdin's projections of the states", "program": "our DFT code", "known_error": "In our tests on 61 crystals, our DFT code and VASP agreed within 0.05 eV on a centre and 1 point on a share nine times in ten, but another choice of orbitals often changes a share by 10 to 60% of itself, and typically moves a centre by 0.1 eV, or by 0.3 for an early metal's d and 0.7 for a metal's p."}, "notes": ["Our DFT code projects the states on free atoms' orbitals, made orthogonal by Löwdin's method, and our own script averages over energy, so counts and shares are approximate.", "A shell's centre is the mean energy of the middle 80% of its filled states, over all its element's atoms, and its marks are the means around their 10% and 90% points. Its count includes its share of the bonds, so a formally empty shell has one too.", "Energies are from the Fermi level, and states are counted down to −12 eV, or −17 for Yb 5d, Ge 4s, Ge 4p and Si 3p. A shell may have gaps between its marks, so its centre is a mean and needn't be a level. Weight in a distant band can pull a mark far out, and the centre too.", "Densities of states are of both spins, and are converged to about 5%, except beside narrow peaks and in dips. Those at the Fermi level are averaged over about 0.1 eV, so beside a steep edge they take in its tail.", "The rest of the states lies in shells that aren't named, such as most elements' outer s, or in no orbital, as between the atoms. Most metals' empty p shells aren't projected on, so their neighbours' counts and shares take in part of that weight.", "The d shell of Yb is wide enough to take in part of the neighbours' states, so its weight in the filled states and at the Fermi level can be too high.", "These states are calculated without spin–orbit coupling, which would split Yb 4f.", "The remaining notes are on the crystal's structure and ground state.", "r²SCAN binds trivalent Yb too weakly, by about 0.6 eV for each Yb atom beyond its usual error, and divalent YbCl₂ by 0.4, in our tests against measurement. It also puts Yb's filled 4f levels too high, which narrows the gap of a compound of divalent Yb or closes it."], "caution": "The crystal's structure or ground state is in some doubt; see the notes after the results.", "structure": {"cell": {"a": 3.913, "b": 4.374, "c": 10.597}, "sites": [["Yb", "1a", 0, 0, 0], ["Yb", "1b", 0, 0.5, 0.4996], ["Yb", "1c", 0.5, 0, 0.2745], ["Yb", "1d", 0.5, 0.5, 0.7787], ["Ge", "1a", 0, 0, 0.7176], ["Ge", "1b", 0, 0.5, 0.2134], ["Ge", "1c", 0.5, 0, 0.5576], ["Si", "1d", 0.5, 0.5, 0.0626]], "relaxed_in": "r²SCAN", "starting_structure": "a guess, made by putting other elements into another crystal's structure, and relaxing or resizing it with learned potentials"}, "values": {"filled_shells": {"Yb 5d": {"electrons_per_atom": 1.8, "centre_eV": -3.28, "lower_mark_eV": -9.3, "upper_mark_eV": -0.3}, "Yb 4f": {"electrons_per_atom": 13.7, "centre_eV": -0.32, "lower_mark_eV": -0.4, "upper_mark_eV": -0.2}, "Ge 4s": {"electrons_per_atom": 1.2, "centre_eV": -8.75, "lower_mark_eV": -10.9, "upper_mark_eV": -5.1}, "Ge 4p": {"electrons_per_atom": 2.8, "centre_eV": -2.77, "lower_mark_eV": -6.1, "upper_mark_eV": -1.1}, "Si 3p": {"electrons_per_atom": 2.8, "centre_eV": -2.77, "lower_mark_eV": -6.2, "upper_mark_eV": -1.1}}, "states_at_the_fermi_level_per_eV_per_atom": 0.93, "mean_states_per_eV_per_atom_in_ranges_from_the_fermi_level": {"−1.5 to 0 eV": 4.86, "−0.3 to 0 eV": 9.41, "0 to 0.3 eV": 0.7, "0 to 1.5 eV": 0.52}, "shares_at_the_fermi_level_percent": {"Yb 4f": 51, "Yb 5d": 33, "Ge 4p": 9, "Si 3p": 3, "Ge 4s": 1, "the rest": 3}, "states_at_the_fermi_level_per_eV_per_atom_of_its_element": {"Yb 5d": 0.61, "Yb 4f": 0.96, "Ge 4s": 0.018, "Ge 4p": 0.22, "Si 3p": 0.21}}, "ground_state": {"method": "r²SCAN", "program": "our DFT code", "energy_above_hull_meV_per_atom": 5, "magnetic_order": "none"}, "notes_on_the_results": {"notes": ["Within 1.5 eV of the Fermi level the density of states, per eV and atom and averaged over about 0.1 eV, is highest (29.02) at −0.30 eV. It stays above half of that from −0.42 to −0.23 eV. Within 1.5 eV of the Fermi level it is lowest (0.25) at −1.00 eV.", "The remaining notes are on the crystal's structure and ground state.", "Spin–orbit coupling takes the ground state's density of states at the Fermi level from 0.93 to 3.49 per eV per atom. So large a change may come from a sharp peak, and is then unreliable."]}, "run_times": {"this_property": ["Our DFT code, r²SCAN single point with density of states (8 atoms, 288 k-points, 1,785-point k-mesh for the density of states): 93 s on 16 vCPUs (Intel Xeon)."]}}